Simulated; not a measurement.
{"formula": "BaMn2P2", "space_group": "I4/mmm", "property": "shifts of the vibrations at Γ with pressure", "method": {"name": "harmonic modes at Γ, from force constants by displacements in r²SCAN, in cells with 2% less and more volume, with the shape and atoms relaxed, in the same magnetic order", "program": "The DFT code, with our own scripts for the modes and their slopes", "known_error": "We haven't tested a magnet's slopes against measurement, but in 14 insulators without moments, half of 62 measured slopes, all under 10 cm⁻¹ per GPa, were met within 0.4."}, "notes": ["A Grüneisen parameter is −d ln ν/d ln V, and a slope is that times the frequency over the bulk modulus, both at zero pressure and 0 K.", "In our tests, two codes' Grüneisen parameters differed by up to 0.15 for lines above 170 cm⁻¹, and mostly by up to 0.4 for those from 90 to 150, and none under 90 was compared. For a line near 90 cm⁻¹ that pressure softens fast, they were −5.9 and −4.4.", "Polar modes are taken at their transverse frequencies.", "The remaining notes are on the crystal's structure and ground state.", "r²SCAN can choose the wrong magnetic order, or give one to a crystal that really has none."], "caution": "The crystal's structure or ground state is in some doubt; see the notes after the results.", "structure": {"cell": {"a": 4.036, "c": 13.07}, "sites": [["Ba", "2a", 0, 0, 0], ["Mn", "4d", 0, 0.5, 0.25], ["P", "4e", 0, 0, 0.3544]], "relaxed_in": "r²SCAN", "starting_structure": "a calculated one from the Materials Project"}, "values": {"highest_mode_slope_cm-1_per_GPa": 6.1, "highest_mode_gruneisen_parameter": 1.07, "least_gruneisen_parameter_of_modes_from_50_cm-1": 0.6, "modes": [{"frequency_cm-1": 75, "symmetry": "Eu", "allowed_in": "infrared", "gruneisen_parameter": 3.4, "slope_cm-1_per_GPa": 4.7, "kinetic_energy_and_motion": "Ba 55%, Mn 31%"}, {"frequency_cm-1": 112, "symmetry": "A2u", "allowed_in": "infrared", "gruneisen_parameter": 2.4, "slope_cm-1_per_GPa": 4.9, "kinetic_energy_and_motion": "Ba 56%, Mn 27%, P 18%"}, {"frequency_cm-1": 164, "symmetry": "Eg", "allowed_in": "Raman", "gruneisen_parameter": 0.6, "slope_cm-1_per_GPa": 1.9, "kinetic_energy_and_motion": "Mn 61%, P 39%"}, {"frequency_cm-1": 170, "symmetry": "B1g", "allowed_in": "Raman", "gruneisen_parameter": 1.2, "slope_cm-1_per_GPa": 3.8, "kinetic_energy_and_motion": "Mn 100%"}, {"frequency_cm-1": 283, "symmetry": "A1g", "allowed_in": "Raman", "gruneisen_parameter": 0.86, "slope_cm-1_per_GPa": 4.5, "kinetic_energy_and_motion": "P 100%; stretches Mn–P"}, {"frequency_cm-1": 288, "symmetry": "Eg", "allowed_in": "Raman", "gruneisen_parameter": 1.34, "slope_cm-1_per_GPa": 7.1, "kinetic_energy_and_motion": "P 61%, Mn 39%; stretches Mn–P"}, {"frequency_cm-1": 288, "symmetry": "Eu", "allowed_in": "infrared", "gruneisen_parameter": 1.19, "slope_cm-1_per_GPa": 6.3, "kinetic_energy_and_motion": "P 67%, Mn 33%; stretches Mn–P"}, {"frequency_cm-1": 310, "symmetry": "A2u", "allowed_in": "infrared", "gruneisen_parameter": 1.07, "slope_cm-1_per_GPa": 6.1, "kinetic_energy_and_motion": "P 62%, Mn 38%; stretches Mn–P"}], "bulk_modulus_GPa": 55, "percent_change_of_axes_for_1_percent_of_volume": {"a": 0.31, "c": 0.39}}, "ground_state": {"method": "r²SCAN", "program": "dft", "energy_above_hull_meV_per_atom": 0, "magnetic_order": "antiferromagnetic"}, "notes_on_the_results": {"notes": ["A separate calculation of its harmonic spectrum, by frozen waves, found no imaginary mode at its own wavevectors.", "The remaining notes are on the crystal's structure and ground state.", "Without a U, the gap in r²SCAN of a compound with moments on an open d shell can be several times too narrow."]}, "run_times": {"this_property": ["r²SCAN relaxation in a fixed cell, 2 runs (5 atoms, 400 k-points, spin-polarised): 15 s (2 steps) and 15 s (1 step) on 4 vCPUs (AMD EPYC).", "r²SCAN relaxation in a fixed cell, 3 runs (5 atoms, 400 k-points, spin-polarised): from 8 s (1 step) to 9 s (3 steps) on 16 vCPUs (AMD EPYC), summing to 26 s.", "r²SCAN finite-difference Γ-point phonons with their ground state, 3 runs (5 atoms, 400 k-points, spin-polarised): 68 to 76 s each on 16 vCPUs (AMD EPYC), summing to 3.6 min.", "Together these used 66 vCPU-minutes."]}}